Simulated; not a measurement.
{"property": "XPS core-level shifts at a defect", "host": "bixbyite Y₂O₃", "formula": "Y2O3", "space_group": "Ia-3", "defect": "Zr on a site of Y", "symbol": "Zr_Y(+1)", "charge": 1, "series": ["Core-level shifts of the host's atoms around a guest on a site of Y in bixbyite Y₂O₃"], "method": "Every value is calculated by DFT, and not measured, in the plane-wave PAW program VASP 6.6.1. The cell has 160 sites, on a lattice from r²SCAN in our DFT code, with one mean-value k-point, a cutoff of 410 eV and the PAW files O, Y_sv and Zr_sv. The start is the lowest state of this charge in an earlier search of many sites, shapes and spins, in r²SCAN and HSE06. Its relaxation is in the meta-GGA r²SCAN, as a closed shell. That state's bonds, charges and core levels are used to choose at most three atoms, within 5.5 Å of the defect. On that structure, r²SCAN, the screened hybrid HSE06 and the GGA PBEsol give each one's binding energy as the difference of two total energies (ΔSCF), without and with a whole core hole. Its electron leaves the cell, the valence electrons relax, and the atoms and the other core electrons are held. The hole has no spin, and there is no spin–orbit coupling. Such an energy holds a constant of the PAW file, so only its shift is given, from a reference in the same supercell. Our own code aligns each cell with the perfect one by its far atoms' core levels, and takes out the potential of a charged defect's images, as Kumagai and Oba's point charges (Phys. Rev. B 89, 195205) in the crystal's calculated static permittivity. Bader charges are from critic2, with the smooth valence density summed in the whole density's basins, so they can differ from all-electron ones. The warm-ups start from neutral atoms' density, which in a charged cell draws a harmless warning from VASP's mixer (BRMIX).", "definitions": "A positive shift is to a higher binding energy. It's that between two peaks of one sample, with one Fermi level, in the limit of few defects. A defect that moves the Fermi level also moves all the peaks together, which isn't counted. A charged defect's own potential is counted, with no screening by free carriers or by a nearby defect of the other sign. The initial-state part is from the Kohn–Sham core level in the ground state, and the screening part is the rest, which is negative where the electrons screen the hole better than at the reference. The final state is the one that an SCF with a closed shell reached, and there are no satellites, widths or intensities. Few atoms lie beside a dilute defect, so a shift doesn't show that its peak could be seen. A small v is a vacancy.", "lab_check": "This method missed its lab check, whose mark was a mean miss of 25%. On 36 shifts of a host's atom with one or two known bonds changed, r²SCAN's mean miss was 0.63 eV, or 56% of the measured shifts' mean size (59% in HSE06 and 52% in PBEsol). Of the 34 that were measured at 0.3 eV or more, it gave 33 the right sign and 1 almost no shift, but it gave the smaller shift of Si–H in silicon the wrong sign. All are lines of O, C, Si, Ge or As, so no metal's line was checked, and none was measured at a lone defect in a bulk crystal. They are of the same bond at a surface, at an interface or in a film, where its strain, screening and charge differ. Our shift was too large in 13 of the 14 where our defect was charged (mostly O–H), and too small in 15 of the 22 where it was neutral. On 6 shifts between two forms of a guest, mostly in heavily doped or implanted samples, r²SCAN's mean miss was 2.55 eV (89%), with every sign right. Most of that miss is from two shifts in SiO₂ between forms of opposite charge, which it made about 2.5 times too large.", "known_error": "In our tests in r²SCAN, a cell about twice as large moved 35 shifts at 16 charged defects by a mean 0.02 eV (1.5% of their mean size) and at most 0.08, and 12 shifts at 6 neutral ones by a mean 0.04 eV (6%) and at most 0.15, at a deep defect in silicon. A cutoff of 600 eV with harder PAW files for the light elements moved 20 shifts by a mean 0.01 eV (0.7%). Like atoms' core levels in the perfect cells differ by up to 0.04 eV, and mostly by under 0.01, so a shift of under 0.1 eV means little. Searching 61 defects again, with three times the random moves, found a lower state at 7 of their 183 stable charges (4%).", "notes": ["Zr's own line isn't given, as this defect is the reference for Zr's other forms in this crystal."], "lines": [{"line": "O 1s", "atom": "O2", "which": "the O whose bonds the defect changes most, or one of several such, which is on or near a site of its own, 2.1 Å from the nearest part of the defect", "neighbours_in_r²SCAN": "1 Zr at 2.11 Å and 3 Y at 2.32 to 2.39 Å", "Bader_charge_in_r²SCAN_e": -1.43, "against": "the line of O in the perfect crystal", "shift_eV": {"r²SCAN": 0.6, "HSE06": 0.63, "PBEsol": 0.57}, "agreement_between_methods": "The three methods agree on the sign. They span 0.06 eV, or 10% of their mean size.", "parts_in_r²SCAN_eV": {"initial_state": 0.68, "screening": -0.08}, "alignment_and_images_included_in_r²SCAN_eV": 0.27, "reference_sites_in_r²SCAN": [{"neighbours": "4 Y at 2.25 to 2.33 Å", "Bader_charge_e": -1.47}]}, {"line": "Y 3d", "atom": "Y9", "which": "of the Y at and around the defect, the one with the largest initial-state shift, which is on or near a site of its own, 3.5 Å from the nearest part of the defect", "neighbours_in_r²SCAN": "6 O at 2.25 to 2.37 Å", "Bader_charge_in_r²SCAN_e": 2.21, "against": "the line of Y on the same kind of site in the perfect crystal", "shift_eV": {"r²SCAN": 0.36, "HSE06": 0.37, "PBEsol": 0.34}, "shift_from_the_mean_line_of_all_its_sites_eV": {"r²SCAN": 0.44, "HSE06": 0.45, "PBEsol": 0.42}, "agreement_between_methods": "The three methods agree on the sign. They span 0.03 eV, or 8% of their mean size.", "parts_in_r²SCAN_eV": {"initial_state": 0.36, "screening": 0.0}, "alignment_and_images_included_in_r²SCAN_eV": 0.26, "reference_sites_in_r²SCAN": [{"is_this_atom's": true, "share": 0.25, "neighbours": "6 O at 2.28 Å", "Bader_charge_e": 2.21, "shift_from_the_mean_eV": 0.08}, {"share": 0.75, "neighbours": "6 O at 2.25 to 2.33 Å", "Bader_charge_e": 2.2, "shift_from_the_mean_eV": -0.03}]}], "structure_in_r²SCAN": {"shape": "One Zr lies on a 6-fold site of Y, with 6 O at 2.11 to 2.21 Å. The site of Y that holds Zr is of kind 2 of 2, which has 6 O at 2.25 to 2.33 Å in the perfect crystal.", "largest_force_eV_per_Å": 0.02, "triplet_above_the_closed_shell_at_this_structure_and_k_point_eV": 4.93, "nearest_and_most_shifted_atoms": {"columns": "atom, x, y and z (Å from the defect's middle), Bader charge (e), and initial-state shift (eV; O 1s and Y 3d) from its own site in the perfect crystal, or for one of the defect's own atoms from its reference", "rows": ["Zr1 0.000 0.000 0.000 +2.61 –", "O2 -0.694 -1.308 -1.500 -1.43 +0.68", "O3 -0.695 1.308 1.501 -1.43 +0.68", "O4 1.550 0.960 -1.073 -1.44 +0.63", "O5 1.550 -0.960 1.073 -1.44 +0.63", "O6 -1.198 1.405 -1.209 -1.44 +0.54", "O7 -1.198 -1.405 1.210 -1.44 +0.54", "Y8 -2.292 0.005 2.660 +2.21 +0.36", "Y9 -2.292 -0.005 -2.659 +2.21 +0.36", "Y10 0.361 2.294 -2.646 +2.20 +0.33", "Y11 0.361 -2.295 2.646 +2.20 +0.33", "Y12 -2.286 2.657 0.340 +2.20 +0.33", "Y13 -2.285 -2.657 -0.340 +2.20 +0.33", "O14 -3.643 -1.047 -1.162 -1.47 +0.25", "O15 -3.643 1.046 1.162 -1.47 +0.25", "Y16 3.012 0.025 2.646 +2.21 +0.28"]}, "primitive_cell_Å": ["5.3045 5.3045 5.3045", "5.3045 -5.3045 -5.3045", "-5.3045 5.3045 -5.3045"], "supercell_matrix": [[-1, 1, 0], [0, -1, 1], [1, 2, 1]], "nearest_image_Å": 15}, "run_times": ["r²SCAN relaxation in VASP, with core levels and a triplet's single point (160 atoms): 1,080 s on 16 vCPUs (AMD EPYC).", "r²SCAN relaxation of the perfect cell in VASP, with core levels and Bader charges (160 atoms): 566 s on 16 vCPUs (AMD EPYC).", "r²SCAN single point in VASP, and its Bader charges in critic2, 2 runs (160 atoms): 595 to 779 s each on 16 vCPUs (AMD EPYC, Intel Xeon).", "r²SCAN single points without a core hole and with each, in VASP, from a semilocal warm-up, 3 runs (160 atoms): 897 to 3,636 s each on 16 vCPUs (AMD EPYC).", "HSE06 single point without a core hole, in VASP, from a semilocal warm-up, 2 runs (160 atoms): 3,100 to 3,844 s each on 16 vCPUs (AMD EPYC).", "HSE06 single point with a core hole, in VASP, from a semilocal warm-up, 5 runs (160 atoms): 2,739 to 4,084 s each on 16 vCPUs (AMD EPYC, Intel Xeon).", "PBEsol single points without a core hole and with each, in VASP, from a semilocal warm-up, 3 runs (160 atoms): 494 to 1,552 s each on 16 vCPUs (AMD EPYC).", "PBEsol single point without a core hole, in VASP, from a semilocal warm-up (160 atoms): 256 s on 16 vCPUs (AMD EPYC)."]}